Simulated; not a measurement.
{"formula": "ZnFe2O4", "space_group": "Fd-3m", "property": "altermagnetism and spin splitting", "method": {"name": "r²SCAN+U (U = 2.5 eV on Fe)", "program": "dft", "known_error": "Its classing of a given order agreed with a second analysis for all 137 antiferromagnets in our tests, so it is as sure as the calculated order and structure."}, "notes": ["These values belong to the calculated collinear order, which may well not be the real one, and another order would have others.", "The remaining notes are on the crystal's structure and ground state.", "In our tests on oxides, the gap in r²SCAN with a U missed measured ones by 0.5 eV on average, and was about as often too wide as too narrow.", "r²SCAN+U can choose the wrong magnetic order, or give one to a crystal that really has none."], "values": {"is_altermagnet": false, "largest_spin_moment_within_a_sphere_μB": 4.01, "best_other_order_less_best_altermagnet_meV_per_magnetic_atom": -15}, "measured": ["Measured: ordered moment 4 μB (spinel, for Fe, extrapolated to 0 K).", "Measured: ordered moment 3 μB (single crystal, for Fe, 6 K, single-crystal neutron diffraction)."], "structure": {"origin_choice": 2, "cell": {"a": 8.449}, "sites": [["Zn", "8a", 0.125, 0.125, 0.125], ["Fe", "16d", 0.5, 0.5, 0.5], ["O", "32e", 0.26, 0.26, 0.26]], "relaxed_in": "r²SCAN+U (U = 2.5 eV on Fe)", "starting_structure": "a measured one from the Crystallography Open Database"}, "ground_state": {"method": "r²SCAN+U", "program": "dft", "energy_above_hull_meV_per_atom": 0, "magnetic_order": "antiferromagnetic"}, "notes_on_the_results": {"notes": ["In the calculated order, spins are opposed in 1/3 of the Fe–Fe pairs at 2.99 Å. The real crystal's pattern can be another.", "It isn't an altermagnet, since a translation takes one spin's atoms to the other's, which makes the two spins' bands the same at every k-point. Of the orders that were searched, the best altermagnet lies 15 meV per Fe higher. That compares the best order of each sort on the structure and k-points of the search's rougher runs, and so leaves out what each gains by relaxing."]}}